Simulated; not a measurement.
{"formula": "Sc4Co2PtZn", "space_group": "R-3m", "property": "orbital make-up of the electronic states", "method": {"name": "r²SCAN, with Löwdin's projections of the states", "program": "our DFT code", "known_error": "In our tests on 61 crystals, our DFT code and VASP agreed within 0.05 eV on a centre and 1 point on a share nine times in ten, but another choice of orbitals often changes a share by 10 to 60% of itself, and typically moves a centre by 0.1 eV, or by 0.3 for an early metal's d and 0.7 for a metal's p."}, "notes": ["Our DFT code projects the states on free atoms' orbitals, made orthogonal by Löwdin's method, and our own script averages over energy, so counts and shares are approximate.", "A shell's centre is the mean energy of the middle 80% of its filled states, over all its element's atoms, and its marks are the means around their 10% and 90% points. Its count includes its share of the bonds, so a formally empty shell has one too.", "In our tests against measurement (in arXiv:1505.05245 and arXiv:2007.11150), r²SCAN put the d states of Zn and Cd 1.6 to 3.2 eV too high.", "Energies are from the Fermi level, and states are counted down to −12 eV, or −17 for Sc 3d and Zn 3d. A shell may have gaps between its marks, so its centre is a mean and needn't be a level. Weight in a distant band can pull a mark far out, and the centre too.", "Densities of states are of both spins, and are converged to about 5%, except beside narrow peaks and in dips. Those at the Fermi level are averaged over about 0.1 eV, so beside a steep edge they take in its tail.", "The rest of the states lies in shells that aren't named, such as most elements' outer s, or in no orbital, as between the atoms. Most metals' empty p shells aren't projected on, so their neighbours' counts and shares take in part of that weight.", "The d shell of Sc is wide enough to take in part of the neighbours' states, so its weight in the filled states and at the Fermi level can be too high.", "These states are calculated without spin–orbit coupling, which would split Pt 5d.", "The remaining notes are on the crystal's structure and ground state.", "r²SCAN puts the magnetic metals Cr, Fe and Co too low in energy beside many of their compounds, so one that has been made can seem unstable, most of all where that element is among its competing phases.", "r²SCAN can give a metal moments that are too large, or that the real one lacks, and can choose the wrong order."], "values": {"filled_shells": {"Sc 3d": {"electrons_per_atom": 2.0, "centre_eV": -1.98, "lower_mark_eV": -4.5, "upper_mark_eV": -0.4}, "Co 3d": {"electrons_per_atom": 7.8, "centre_eV": -1.98, "lower_mark_eV": -3.2, "upper_mark_eV": -1.1}, "Pt 5d": {"electrons_per_atom": 8.9, "centre_eV": -4.1, "lower_mark_eV": -4.6, "upper_mark_eV": -2.8}, "Zn 3d": {"electrons_per_atom": 9.9, "centre_eV": -7.24, "lower_mark_eV": -7.3, "upper_mark_eV": -7.2}}, "states_at_the_fermi_level_per_eV_per_atom": 0.49, "mean_states_per_eV_per_atom_in_ranges_from_the_fermi_level": {"−1.5 to 0 eV": 0.98, "−0.3 to 0 eV": 0.45, "0 to 0.3 eV": 0.45, "0 to 1.5 eV": 0.7}, "shares_at_the_fermi_level_percent": {"Sc 3d": 49, "Co 3d": 13, "Pt 5d": 2, "the rest": 35}, "states_at_the_fermi_level_per_eV_per_atom_of_its_element": {"Sc 3d": 0.49, "Co 3d": 0.27, "Pt 5d": 0.08, "Zn 3d": 0.018}}, "structure": {"cell": {"a": 4.567, "c": 22.469}, "sites": [["Sc", "6c", 0, 0, 0.1241], ["Sc", "6c", 0, 0, 0.3745], ["Co", "6c", 0, 0, 0.2494], ["Pt", "3a", 0, 0, 0], ["Zn", "3b", 0, 0, 0.5]], "relaxed_in": "r²SCAN", "starting_structure": "a calculated one from the Alexandria database"}, "ground_state": {"method": "r²SCAN", "program": "our DFT code", "energy_above_hull_meV_per_atom": 21, "magnetic_order": "antiferromagnetic"}, "notes_on_the_results": {"notes": ["Within 1.5 eV of the Fermi level the density of states, per eV and atom and averaged over about 0.1 eV, is highest (2.29) at −1.40 eV. It stays above half of that from −1.58 to −0.98 eV, which reaches beyond those 1.5 eV. Within 1.5 eV of the Fermi level it is lowest (0.43) at +0.20 eV."]}, "run_times": {"this_property": ["Our DFT code, r²SCAN single point with density of states (16 atoms, 320 k-points, 2,025-point k-mesh for the density of states, spin-polarised): 2.6 min on 16 vCPUs (AMD EPYC)."]}}